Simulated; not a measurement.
{"formula": "LuNi2O4", "space_group": "Fd-3m", "property": "surface energy and work function", "of": {"face": "(1 0 0)", "termination": "half a plane of Lu, with 2 O at 0.94 Å beneath it as cut"}, "method": {"name": "r²SCAN on a slab", "program": "dft", "known_error": "In our r²SCAN tests on four faces of Fe and Ni, work functions were 0.25 to 1.0 eV too low, and Fe's mean surface energy matched measurement; other magnets' are untested."}, "notes": ["The slab was started in the crystal's magnetic order, and no other was tried at the face.", "The surface stress is rough: in our test on one face of a metal, it went from 0.8 to 1.9 N/m with the mesh and the thickness.", "The moments are sizes, for each element's outermost atoms, however deep those lie. Each is within a sphere whose radius is about 0.4 of its atom's shortest bond, so a change in that bond at the face changes the value by that alone.", "The cut leaves half of one plane on each side, and a face that ends in a whole plane can have very different values.", "The cut breaks 10.9 Ni–O (2.02 Å) and 5.5 Lu–O (2.08 Å) bonds per nm², for the two new faces together.", "The slab's atoms weren't shaken in DFT, so any distortion that orders the orbitals at the face may have been missed. In our tests with a U on six faces whose ions have a choice of orbitals, shaking lowered two surface energies, by 12 and 23%.", "The slab is bare and stoichiometric. A learned potential (PET-OMat) chose its cut and starting positions, from which r²SCAN relaxed it, with its middle held. A reconstruction may have been missed, and no other thickness was tried.", "The remaining notes are on the crystal's structure and ground state.", "Without a U, r²SCAN can turn an insulating oxide or halide with moments into a metal.", "r²SCAN can give a metal moments that are too large, or that the real one lacks, and can choose the wrong order."], "caution": "Some of these results are doubtful; see the notes after them.", "structure": {"origin_choice": 2, "cell": {"a": 8.557}, "sites": [["Lu", "8a", 0.125, 0.125, 0.125], ["Ni", "16d", 0.5, 0.5, 0.5], ["O", "32e", 0.2652, 0.2652, 0.2652]], "relaxed_in": "r²SCAN", "starting_structure": "a calculated one from the Open Quantum Materials Database", "slab": {"atoms": 84, "thickness_A": 12.8, "surface_cell": {"a": 8.56, "b": 8.56, "gamma": 90.0}}}, "values": {"surface_energy_J_per_m2": 1.15, "work_function_eV": 5.05, "tensile_surface_stress_averaged_over_directions_N_per_m": 1.2, "outer_atoms_move_out_from_slab_middle_A": {"Lu": -1.08}, "moment_within_spheres_of_topmost_atoms_μB": {"Ni": {"least": 0.82, "greatest": 1.61}}, "their_moment_within_spheres_in_the_crystal_μB": {"Ni": 1.33}}, "ground_state": {"method": "r²SCAN", "program": "dft", "energy_above_hull_meV_per_atom": 160, "magnetic_order": "ferromagnetic"}, "notes_on_the_results": {"notes": ["Relaxing forms new Lu–O bonds of 2.13 Å in place of severed ones.", "It moves Lu atoms by up to 1.1 Å, so the values are of a face that has rearranged, and may no longer end as it was cut.", "In r²SCAN+U (U = 2.4 eV on Ni) the crystal is a metal. Here it's relaxed and cut without the U, which our slabs keep only for closed shells, or for magnets with a clear gap. The slab's d or f electrons may still have settled in other orbitals than the crystal's, which isn't checked directly."]}, "run_times": {"this_property": ["The learned potential PET-OMat, first guess at the structure, which DFT may not use (14 atoms): 15 s on 4 vCPUs (Intel Xeon).", "The learned potential PET-OMat, screening and relaxations of candidate slabs, 3 runs (at most 96 atoms): from 1.7 min (1 face) to 8.1 min (7 faces) on 16 vCPUs (AMD EPYC), summing to 15 min.", "r²SCAN relaxation in a fixed cell, 4 runs (spin-polarised, cell with vacuum): from 3.1 min (56 atoms, 36 k-points, 6 steps) to 26 min (84 atoms, 24 k-points, 11 steps) on 16 vCPUs, summing to 55 min.", "r²SCAN single point, 7 runs (spin-polarised): from 79 s (28 atoms, 784 k-points) to 21 min (84 atoms, 54 k-points, cell with vacuum) on 16 vCPUs, summing to 47 min.", "Together these used 31 vCPU-hours.", "These runs were for 4 cuts of its faces together."]}}